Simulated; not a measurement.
{"step": "CH2CH(CH2)O* + O* → CH2CH(CH)O* + OH*", "face": "Pt(111)", "about": "Part of a network of reactions for the thermal atomic layer deposition of Pt on itself. The slab was cut from the crystal at rev-vdW-DF2's lattice (a = 3.954 Å), and is 6.8 Å thick, with its lowest 50% of atoms held. In rev-vdW-DF2's tests of this slab with Cl, CO and an adatom, a finer k-mesh than the energies' moved an energy of adsorption by up to 0.02 eV (1.5%), a wider cell (where the site was the same) by 0.03 eV (1.7%), and more held layers by 0.04 eV (2.7%), where the percentages are of those energies' mean size.", "method": "Plane-wave PAW DFT in our DFT code. rev-vdW-DF2 made the structures and vibrations, from starts that learned potentials proposed, and r²SCAN+rVV10, optB88-vdW and RPBE are single points on those structures. optB88-vdW is close kin to rev-vdW-DF2, so their agreement shows little, and RPBE has no dispersion, so it binds large fragments too weakly. A star marks what is adsorbed. Each fragment is alone in its cell on a clean face, where a film that grows is crowded and rough. Energies are electronic, with no zero-point energy unless they say so. The slab is Pt76, with its lowest 38 atoms held, in a cell of 1.29 nm² by 22.5 Å, with a dipole correction. Its k-mesh is 2×2 shifted for structures and 3×3 shifted for energies, which are extrapolated from a Gaussian smearing of 0.2 eV. Each energy had a search for lower electronic states. rev-vdW-DF2's also tested for a magnet, and the other methods have spin only where it found one. Wavenumbers are with the slab held still, so by the reduced mass the stretch of a bond to one of its atoms is too low, by up to about half where that atom is much the lighter. Reactants and products are each at their lowest found, and apart, from runs that aren't among those timed here. Atoms count as bonded within 1.22 times the sum of their covalent radii plus 0.1 Å, and hollows of different stacking aren't told apart.", "search": "The learned potential PET-MAD began 18 scans and 40 guesses with the bonds half made, and refined the lowest, which it also tried at 24 other places. Another learned potential climbed from 32 copies of the lowest tops. DFT tried 1 of the lowest paths, and a lower one may exist. Moves between sites and conformers are taken to be faster than the step. One calculator jumped between all these structures, which is the likely cause of any warning on its trajectory's energy.", "known_errors": ["Against 15 barriers of small molecules on Ru, Rh, Ir and NiAl, derived from measurements (three are those of functionals that match molecular beams, one of them RPBE), the mean absolute error was 0.41 eV (46% of the mean size) in rev-vdW-DF2, 0.50 (55%) in r²SCAN+rVV10, 0.35 (39%) in optB88-vdW and 0.16 (18%) in RPBE. On average rev-vdW-DF2 put the 7 from the gas 0.56 eV (77%) too low, the 5 splittings on the surface 0.29 eV (31%) too low and the 3 recombinations 0.28 eV (22%) too high. In rev-vdW-DF2, 29 differences between them of over 0.2 eV (0.87 on average) were 58% off, and 86% had the right sign. So rev-vdW-DF2 missed our pass mark (0.2 eV and 25%, with differences under 50% off and 85% right in sign). RPBE met it. Trends between faces are barely tested. No measured case had a halogen, a precursor or a large ligand, or was on Mo or a silicide.", "A random 162 steps were searched again on PET-MAD alone, about three times as hard and from another seed. In rev-vdW-DF2 its top was over 0.1 eV lower (about 14% of a typical barrier) in 24, and that much higher in 11. Only 10 of the lower ones were converged saddles that lead to the products, and those were at most 0.5 eV lower.", "As a test of the program alone, VASP made r²SCAN+rVV10 single points on the same structures for 1099 steps of smaller fragments without spin. Its barriers differed from our DFT code's by a mean 0.004 eV (0.6% of their mean size), and by at most 0.03."], "outcome": "The top is a saddle that was converged on DFT's forces, with a negative curvature along its mode. DFT relaxations from its two sides gave the structures before and after it. Those could stop at 0.05 eV/Å, so either may be a shelf and no true minimum.", "top_above_the_reactants_eV": {"rev-vdW-DF2": 1.35, "r²SCAN+rVV10": 1.49, "optB88-vdW": 1.41, "RPBE": 1.39, "range": "0.14 eV, 10% of their mean size (0.14 eV without RPBE)"}, "reaction_energy_eV": {"rev-vdW-DF2": 0.58, "r²SCAN+rVV10": 0.6, "optB88-vdW": 0.62, "RPBE": 0.57, "range": "0.05 eV, 8% of their mean size (0.04 eV without RPBE)", "signs": "agree"}, "rates": {"about": "By transition-state theory, at kT/h over the highest in free energy of the top and the two sides, with no tunnelling, diffusion or count of equivalent paths. Where two fragments meet, a constant is per site, and is to be multiplied by both coverages. The adsorbate's atoms vibrate harmonically on a rigid slab, with imaginary modes and those under 50 cm⁻¹ raised to that, which understates the entropy of what is loosely bound.", "°C": [200, 300, 400], "forward": {"rev-vdW-DF2_zero_point_change_to_the_top_eV": -0.17, "rev-vdW-DF2_prefactor_over_the_top_at_300_°C_per_s": "5.6e+12", "log10_rate_constant_per_s": {"rev-vdW-DF2": [0.2, 2.4, 4.0], "r²SCAN+rVV10": [-1.3, 1.2, 2.9], "optB88-vdW": [-0.5, 1.9, 3.5], "RPBE": [-0.3, 2.0, 3.7], "range": [1.5, 1.2, 1.1], "range_without_RPBE": [1.5, 1.2, 1.1]}}, "backward": {"rev-vdW-DF2_zero_point_change_to_the_top_eV": -0.14, "rev-vdW-DF2_prefactor_over_the_top_at_300_°C_per_s": "4.9e+12", "log10_rate_constant_per_s": {"rev-vdW-DF2": [6.0, 7.2, 8.0], "r²SCAN+rVV10": [4.7, 6.1, 7.1], "optB88-vdW": [5.8, 7.0, 7.9], "RPBE": [5.4, 6.7, 7.6], "range": [1.3, 1.1, 0.9], "range_without_RPBE": [1.3, 1.1, 0.9]}}}, "in_rev-vdW-DF2": {"apart": {"CH2CH(CH2)O*": "C to 1 Pt (×2); O to 1 Pt", "O*": "O to 3 Pt", "CH2CH(CH)O*": "C to 2 Pt; C to 1 Pt; O to 1 Pt", "OH*": "O to 2 Pt"}, "along_the_path": {"before": {"eV_against_the_top_on_the_structures_mesh": -0.87, "parting_C6–H8_Å": 1.1, "forming_H8–O10_Å": 2.58, "bonded": "C to 1 Pt (×2); O to 1 Pt; O to 3 Pt"}, "top": {"eV_against_the_top_on_the_structures_mesh": 0.0, "parting_C6–H8_Å": 1.36, "forming_H8–O10_Å": 1.23, "bonded": "C to 1 Pt (×2); O to 1 Pt; O to 2 Pt"}, "after": {"eV_against_the_top_on_the_structures_mesh": -0.34, "parting_C6–H8_Å": 2.12, "forming_H8–O10_Å": 0.98, "bonded": "C to 1 Pt (×2); O to 1 Pt; O to 2 Pt"}}, "at_the_top": {"bonds_to_the_slab_Å": {"C1–Pt(s)": [2.07], "C6–Pt(s)": [2.0], "O9–Pt(s)": [2.0], "O10–Pt(s)": [2.06, 2.06]}, "own_bonds_Å": {"C1–C4": 1.55, "C4–C6": 1.51, "C6–H8": 1.36, "C4–O9": 1.4, "H8–O10": 1.23}, "bader_charge_e": -0.83, "bader_charges_e": {"C1": -0.06, "C4": 0.54, "C6": -0.22, "O9": -0.88, "O10": -0.76}, "work_function_eV": {"clean": 5.95, "with_it": 5.54}, "d_band_centre_of_the_bonded_atoms_when_clean_eV": -2.18, "largest_move_of_a_slab_atom_Å": 0.2, "wavenumbers_cm-1": "1384i 136 153 190 308 340 420 437 459 498 529 576 689 735 794 825 885 949 1018 1077 1128 1134 1174 1237 1254 1370 2815 2940 2965 3011", "structure_Å": "C1 0.00 0.00 2.22; H2 -1.01 -0.23 2.60; H3 0.38 0.93 2.67; C4 0.95 -1.20 2.51; H5 1.00 -1.32 3.62; C6 2.31 -0.85 1.98; H7 2.82 -0.06 2.56; H8 3.16 -1.92 1.88; O9 0.40 -2.41 2.04; O10 3.91 -2.83 1.53; Pt(s) -0.13 0.28 0.17; Pt(s) 2.41 -0.68 -0.01; Pt(s) 0.27 -2.57 0.06; Pt(s) 5.13 -2.03 0.07; Pt(s) 2.88 -3.79 0.04"}}, "run_times": ["a search for a fragment's poses with the learned potential PET-MAD (85 atoms): 453 s on 16 vCPUs (Intel Xeon).", "a search for a step's saddles with the learned potential PET-MAD (86 atoms): 648 s on 16 vCPUs (AMD EPYC).", "rev-vdW-DF2 search for a saddle and its ends in our DFT code, with the learned potential PET-MAD choosing the steps (86 atoms): 834 s on 16 vCPUs (AMD EPYC).", "rev-vdW-DF2 relaxation of a slab in our DFT code (76 atoms): 85 s on 16 vCPUs (Intel Xeon).", "rev-vdW-DF2 single point on a slab in our DFT code, with a search for lower electronic states, 3 runs (76 to 86 atoms): 46 to 878 s each on 16 vCPUs (AMD EPYC, Intel Xeon).", "r²SCAN+rVV10 single point on a slab in our DFT code, with a search for lower electronic states, 2 runs (76 to 86 atoms): 208 to 240 s each on 16 vCPUs (AMD EPYC).", "optB88-vdW single point on a slab in our DFT code, with a search for lower electronic states, 2 runs (76 to 86 atoms): 71 to 119 s each on 16 vCPUs (AMD EPYC).", "RPBE single point on a slab in our DFT code, with a search for lower electronic states, 2 runs (76 to 86 atoms): 62 to 78 s each on 16 vCPUs (AMD EPYC).", "searches for saddles and their ends with a learned potential, and not DFT (86 atoms): 21 s on one shared H100.", "rev-vdW-DF2 force constants of an adsorbate by finite differences in our DFT code, 2 runs (86 atoms): 645 to 1,177 s each on 16 vCPUs (AMD EPYC, Intel Xeon)."]}